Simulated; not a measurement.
{"formula": "RbFePaO5", "space_group": "C2/c", "property": "band gap", "method": {"name": "HSE06, without phonons or spin–orbit coupling", "program": "dft", "known_error": "In our tests on 44 magnetic insulators of 3d metals, HSE06 missed the measured gap, mostly an edge of absorption, by 0.7 eV on average, and was usually too wide."}, "notes": ["Whether the gap is direct is judged in the zone of the magnetic cell, which is twice as large as the crystal's primitive cell and folds its bands.", "Spin–orbit coupling, which is left out, may narrow this gap, as it does those of UO₃'s forms by 0.4 to 1.0 eV (Wei et al., 2025).", "Without it, HSE06's gaps for four of those are 0.3 to 1.3 eV wider than the measured ones.", "HSE06 can hold up moments and open a false gap in a compound that is really a metal, as many with one d electron or a mixed valence are.", "HSE06 with spin–orbit coupling isn't set up here for magnets.", "The remaining notes are on the crystal's structure and ground state.", "Few compounds of Pa have been made, so a missing competing phase is likelier than usual.", "The ground state's band edges weren't searched for again with spin–orbit coupling, so its gap with that may be too wide. The ground state's two gaps alone don't show whether spin–orbit coupling has inverted the bands.", "r²SCAN+U can choose the wrong magnetic order, or give one to a crystal that really has none."], "structure": {"cell": {"a": 7.957, "b": 10.155, "c": 7.962, "beta": 121.21}, "sites": [["Rb", "4e", 0, 0.3362, 0.25], ["Fe", "4e", 0, 0.6924, 0.25], ["Pa", "4a", 0, 0, 0], ["O", "4e", 0, 0.0713, 0.25], ["O", "8f", 0.0894, 0.1958, 0.6364], ["O", "8f", 0.1998, 0.4231, 0.8674]], "relaxed_in": "r²SCAN+U (U = 2.5 eV on Fe)", "starting_structure": "a calculated one from the Alexandria database"}, "values": {"band_gap_eV": 1.65, "gap_type": "indirect", "least_direct_gap_eV": 1.69, "band_gap_with_spin_orbit_eV": null, "sizes_of_the_largest_moments_within_atomic_spheres_μB": {"Fe": 3.13}}, "ground_state": {"method": "r²SCAN+U", "program": "dft", "energy_above_hull_meV_per_atom": 162, "band_gap_eV": 0.5, "band_gap_with_spin_orbit_eV": 0.33, "magnetic_order": "antiferromagnetic"}, "run_times": {"this_property": ["HSE06 single point with band energies (32 atoms, 20 k-points, bands at 6 k-points, spin-polarised): 13 min on 32 vCPUs (Intel Xeon)."]}}